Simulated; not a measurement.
{"formula": "TaCo4Zn", "space_group": "F-43m", "property": "magnetic ordering temperature, exchange couplings and magnons", "method": {"name": "r²SCAN linear response, with a classical Monte Carlo", "program": "The DFT code and UppASD 6.0.2"}, "notes": ["The spins are turned slightly, with all the electrons free to relax, and the energy is mapped on E = −Σ J e·e over pairs of unit vectors, so a positive J favours parallel spins.", "The model leaves out anisotropy, which can hold a collinear order against a small gain.", "The Curie–Weiss temperature is much rougher than an ordering temperature, and can have the wrong sign where couplings compete.", "A coupling's neighbours are the number of such pairs that an atom of its first site has, on average.", "The values leave out spin–orbit coupling.", "The remaining notes are on the crystal's structure and ground state.", "r²SCAN puts the magnetic metals Cr, Fe and Co too low in energy beside many of their compounds, so one that has been made can seem unstable, most of all where that element is among its competing phases.", "r²SCAN can give a metal moments that are too large, or that the real one lacks, and can choose the wrong order."], "caution": "Some of these results are doubtful; see the notes after them.", "values": {"curie_temperature_K": null, "mean_field_temperature_K": null, "curie_weiss_temperature_K": 1170, "model_keeps_the_order": false, "magnon_bandwidth_meV": null, "mean_spins_with_what_they_induce_μB": {"Co": 1.3}, "chief_couplings": [{"pair": "Co–Co", "distance_Å": 2.35, "neighbours": 6, "J_meV": 57.3}, {"pair": "Co–Co", "distance_Å": 4.07, "neighbours": 12, "J_meV": 4.0}, {"pair": "Co–Co", "distance_Å": 4.7, "neighbours": 6, "J_meV": -5.1}, {"pair": "Co–Co", "distance_Å": 4.7, "neighbours": 6, "J_meV": 0.8}, {"pair": "Co–Co", "distance_Å": 5.26, "neighbours": 6, "J_meV": -6.6}, {"pair": "Co–Co", "distance_Å": 5.26, "neighbours": 6, "J_meV": 0.2}, {"pair": "Co–Co", "distance_Å": 7.05, "neighbours": 3, "J_meV": -2.0}, {"pair": "Co–Co", "distance_Å": 7.05, "neighbours": 6, "J_meV": -1.5}, {"pair": "Co–Co", "distance_Å": 7.05, "neighbours": 9, "J_meV": -0.5}, {"pair": "Co–Co", "distance_Å": 8.14, "neighbours": 6, "J_meV": 1.1}, {"pair": "Co–Co", "distance_Å": 8.14, "neighbours": 12, "J_meV": 0.6}, {"pair": "Co–Co", "distance_Å": 8.14, "neighbours": 6, "J_meV": -0.1}]}, "structure": {"cell": {"a": 6.65}, "sites": [["Ta", "4a", 0, 0, 0], ["Co", "16e", 0.6254, 0.6254, 0.6254], ["Zn", "4c", 0.25, 0.25, 0.25]], "relaxed_in": "r²SCAN", "starting_structure": "a calculated one from the Alexandria database"}, "ground_state": {"method": "r²SCAN", "program": "dft", "energy_above_hull_meV_per_atom": 105, "magnetic_order": "ferromagnetic"}, "notes_on_the_results": {"notes": ["In this calculation it is a metal. The moment on Ta (0.54 μB) counts as induced, and not as a spin. Induced moments are by Hirshfeld's partitioning.", "All of one atom's couplings add up to: Co +303 meV. The model fades them out between 12 and 24 Å, and each sum is of the faded ones, though the chief couplings are given whole.", "Cooled in UppASD, the model ends in a spiral with a period of about 27 Å, 0.87 meV per spin below this order. That gain is 0.6% of the cooled state's energy. In that state the Co–Co pairs at 2.35 Å that are parallel in this order have a mean cosine of +0.95, and the Co–Co pairs at 5.26 Å that are parallel in this order have a mean cosine of +0.76.", "In a classical Monte Carlo (UppASD) the cooled state orders at 306 K, against 1180 K in mean field. Since that state isn't the collinear order that was calculated, neither of its temperatures is given as a value. Couplings from small turns may not hold so far from the calculated order, so they suggest only that turning some spins would lower it.", "The response is on a k-mesh of 1,331 points, with a smearing of 0.1 eV.", "A metal's distant couplings converge slowly. In our test on 142 metals of up to 16 atoms, by the force theorem, a k-mesh 1.5 times as fine, with the couplings faded out by 36 Å, changed the mean-field temperature by a median 1%. It changed those stiffnesses and magnon speeds that we would give as values by a median 3%, and one in ten by over 14%, and it reversed the order's stability against small turns in 9 of the metals."]}, "run_times": {"this_property": ["r²SCAN single point (6 atoms, 6×6×6 k-mesh, spin-polarised, light settings): 10 s on 4 vCPUs (Intel Xeon).", "r²SCAN single point with exchange couplings (6 atoms, 11×11×11 k-mesh, spin-polarised): 7.1 min on 8 vCPUs (Intel Xeon).", "UppASD, classical Heisenberg Monte Carlo temperature scan with the model's ground state (4 spins and 6,368 couplings per cell, supercells of some thousands of spins): 53 min on 4 vCPUs (AMD EPYC).", "UppASD, classical Heisenberg Monte Carlo temperature scan with the model's ground state, repeated with runs 16 times as long (4 spins and 6,368 couplings per cell, supercells of some thousands of spins): 2.6 h on 16 vCPUs (AMD EPYC).", "Together these used 47 vCPU-hours."]}}